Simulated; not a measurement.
{"formula": "Zr6RhP2", "space_group": "P-62m", "property": "electric field gradients and quadrupole couplings", "method": {"name": "r²SCAN", "program": "dft", "known_error": "In our tests on 74 crystals, 83 quadrupole couplings of various elements lay typically 10% from the measured ones, and within 25% four times in five, though small ones can be far off."}, "notes": ["The gradients are for atoms at rest. Vzz is the tensor's principal value of largest size. A coupling is the size of eQVzz/h, for the isotope's tabulated quadrupole moment Q (Stone, IAEA, INDC(NDS)-0833, 2021). A site's number counts its element's sites in the structure's order."], "caution": "Some of these results are doubtful; see the notes after them.", "structure": {"cell": {"a": 7.437, "c": 3.599}, "sites": [["Zr", "3f", 0.4178, 0, 0], ["Zr", "3g", 0.7405, 0, 0.5], ["Rh", "1a", 0, 0, 0], ["P", "2d", "1/3", "2/3", 0.5]], "relaxed_in": "r²SCAN", "starting_structure": "a calculated one from the Open Quantum Materials Database"}, "values": {"sites": {"Zr1": {"Vzz_1e21_V_per_m2": -4.09, "asymmetry": 0.69, "Vzz_axis": "at right angles to c (towards a neighbouring Rh)", "isotope": "91Zr", "quadrupole_coupling_size_MHz": 17.4, "highest_NQR_line_MHz": 4.85}, "Zr2": {"Vzz_1e21_V_per_m2": -3.57, "asymmetry": 0.12, "Vzz_axis": "along c", "isotope": "91Zr", "quadrupole_coupling_size_MHz": 15.2, "highest_NQR_line_MHz": 4.55}, "Rh": {"Vzz_1e21_V_per_m2": 17.8, "asymmetry": 0.0}, "P": {"Vzz_1e21_V_per_m2": -0.2, "asymmetry": 0.0}}}, "ground_state": {"method": "r²SCAN", "program": "dft", "energy_above_hull_meV_per_atom": 71, "magnetic_order": "none"}, "notes_on_the_results": {"notes": ["At Rh and P, a coarser mesh of k-points may change the gradient by up to a quarter, or by 0.04 × 10²¹ V/m² where it is small."]}, "run_times": {"this_property": ["r²SCAN single point with electric field gradients (9 atoms, 2,783 k-points): 18 s on 16 vCPUs (AMD EPYC).", "r²SCAN single point with electric field gradients (9 atoms, 1,458 k-points): 31 s on 4 vCPUs (AMD EPYC).", "Together these used 6.9 vCPU-minutes."]}}